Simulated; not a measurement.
{"formula": "RbIn2PuI6", "space_group": "R3", "property": "magnetic ground state among collinear orders", "method": {"name": "r²SCAN+U (U = 1 eV on Pu)", "program": "dft", "known_error": "Our tests don't give its error for the magnetic order of a compound of Np or Pu, and it can choose the wrong order, or give one to a crystal that really has none."}, "notes": ["The moments are spins alone, and a site's is that within a sphere whose radius is about 0.4 of its atom's shortest bond.", "The values with spin–orbit coupling rest on a further run, with no atom moved and the spins started along c. All the others leave it out. A small change in an actinide's spin doesn't show that the coupling matters little.", "The moments on plutonium are the spins alone, without the orbital moment, which opposes the spin and is usually as large or larger. The real moments on plutonium, and their order, may be quite different, or they may vanish. With five 5f electrons plutonium's real moment is about 1 μB at most, and with six it is zero, so a larger spin here doesn't mean a larger real moment."], "caution": "Some of these results are doubtful; see the notes after them.", "values": {"magnetic_order": "ferromagnetic", "kind_of_order_is_decided_in_this_method": false, "net_moment_μB_per_formula_unit": 5.0, "magnetisation_T": 0.12, "site_moments_μB": {"Pu": 4.94}, "with_spin_orbit": {"sizes_of_spin_moments_μB": {"Pu": 4.77}, "net_spin_moment_μB_per_formula_unit": 4.86}, "without_it_on_the_same_k_points": {"sizes_of_spin_moments_μB": {"Pu": 4.94}, "net_spin_moment_μB_per_formula_unit": 5.0}, "list_of_orders": [{"order": "spins opposed in all of the Pu–Pu pairs at 8.67 Å and all at 9.03 Å", "energy_meV_per_magnetic_atom": -0.1}, {"order": "spins opposed in half of the Pu–Pu pairs at 8.67 Å and none at 9.03 Å", "energy_meV_per_magnetic_atom": -0.1}, {"order": "spins opposed in all of the Pu–Pu pairs at 8.67 Å and none at 9.03 Å", "energy_meV_per_magnetic_atom": -0.1}, {"order": "spins opposed in half of the Pu–Pu pairs at 8.67 Å and all at 9.03 Å", "energy_meV_per_magnetic_atom": 0.0}, {"order": "parallel spins", "energy_meV_per_magnetic_atom": 0}]}, "structure": {"cell": {"a": 8.692, "c": 22.622}, "sites": [["Rb", "3a", 0, 0, 0], ["In", "3a", 0, 0, 0.1953], ["In", "3a", 0, 0, 0.7091], ["Pu", "3a", 0, 0, 0.5138], ["I", "9b", 0.0516, 0.3524, 0.1054], ["I", "9b", 0.0657, 0.6907, 0.2683]], "relaxed_in": "r²SCAN+U (U = 1 eV on Pu)", "starting_structure": "a calculated one from the Alexandria database"}, "ground_state": {"method": "r²SCAN+U", "program": "dft", "energy_above_hull_meV_per_atom": 34}, "notes_on_the_results": {"notes": ["By their coarse meshes of k-points, the list's energies can be several meV off.", "The magnetic order is undecided, since the lowest states are too close to rank with confidence. One of them has opposed spins and no net moment, and the values are for another. The spins lie 8.7 Å or more apart and hardly couple, so they would be paramagnetic at all but the lowest temperatures.", "No state is clearly lower than this one, of those found from eight collinear starts. The list's distances and energies, per Pu, are from rougher runs with fewer k-points, on the structure relaxed from parallel spins. With the full k-points, and relaxed only where that promised a gain, the best other state lies 0.1 meV per Pu lower. That is so slight that parallel spins are shown by convention. The list leaves out further states, from 0.0 up.", "An order of the f orbitals strains the crystal by up to 0.5% and shifts atoms by up to 0.03 Å, which is averaged out in the structure that is given.", "The electrons with a U may settle in several states, and this is the lowest that a search found in this cell. The orbitals with a U have less symmetry than the starting structure, and the atoms were free to follow. A run that starts from free atoms' orbitals, with high parallel spins, ends instead in another insulating state. That lies 4 meV per atom above the lowest state that a search of the orbitals finds, with both on a starting guess that a learned potential had relaxed and DFT hadn't."]}}